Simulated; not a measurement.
{"formula": "YZn8", "space_group": "I4/mmm", "property": "relaxed structure and formation energy", "method": {"name": "r²SCAN", "program": "dft", "known_error": "On alloys and other crystals with few anions or none in our tests, it missed measured formation enthalpies by 0.05 eV per atom and volumes by 1.5% on average. Its competing phases and elements may have used any of our builds. Put on one zero, their energies agreed within 0.13 meV per atom in nine of ten, but about one magnetic run in fifty ended in another state."}, "notes": ["A learned potential took the relaxation's first steps, and DFT finished it. No distortion of lower symmetry was looked for, except any that an order of spins or orbitals brings, so the crystal may be unstable against one.", "The hull is built from a list of measured and predicted phases of these elements, in the same method. Most of those were relaxed by a learned potential and then loosely by DFT, which in a few left the potential's cell as it was.", "In our tests the cohesive energies of 22 transition metals missed by 0.4 eV per atom on average, and a compound carries its elements' errors in proportion.", "The states at the Fermi level are averaged over about 0.1 eV.", "A label such as Zn1 counts that element's sites, in the structure's order.", "The formation energy is relative to hcp Y (ferromagnetic in r²SCAN, unlike the real metal; the moments lower that metal by about 40 meV per Y atom) and hcp Zn.", "Our list of phases has no other structure of this formula, so none was compared."], "values": {"formation_energy_eV_per_atom": -0.117, "energy_above_hull_meV_per_atom": 173, "cohesive_energy_eV_per_atom": 1.88, "band_gap_eV": 0.0, "states_at_fermi_level_per_eV_per_atom": 0.29, "unenhanced_sommerfeld_coefficient_mJ_per_K2_per_mol_of_atoms": 0.69, "density_g_per_cm3": 7.01, "volume_Å3_per_atom": 16.12, "magnetic_order": "none", "dimensions_of_bonding": 3, "is_polar": false, "nearest_neighbours_Å": {"Zn–Zn": 2.57, "Y–Zn": 2.92}, "neighbours": {"Y": "12 Zn (4 at 2.92 and 8 at 2.98 Å) [cuboctahedron]", "Zn1": "10 Zn at 2.61 to 3.06 Å and 2 Y at 2.98 Å [cuboctahedron]", "Zn2": "11 Zn at 2.57 to 2.91 Å and 1 Y at 2.92 Å [cuboctahedron]"}, "lowest_mixture_of_other_formulas": [{"formula": "Y2Zn17", "space_group": "R-3m", "share_of_atoms": 0.603, "formation_energy_eV_per_atom": -0.283, "structure_is_from": "the Materials Project"}, {"formula": "Y3Zn22", "space_group": "I4_1/amd", "share_of_atoms": 0.397, "formation_energy_eV_per_atom": -0.3, "structure_is_by_analogy": true}], "energy_above_that_mixture_meV_per_atom": 173}, "structure": {"cell": {"a": 8.405, "c": 4.107}, "sites": [["Y", "2a", 0, 0, 0], ["Zn", "8h", 0.3179, 0.3179, 0], ["Zn", "8i", 0.3473, 0, 0]], "relaxed_in": "r²SCAN", "before_relaxation": {"source": "a calculated one from the Alexandria database", "space_group": "I4/mmm", "cell": {"a": 8.538, "c": 4.157}, "sites": [["Y", "2a", 0, 0, 0], ["Zn", "8h", 0.3194, 0.3194, 0], ["Zn", "8i", 0.3463, 0, 0]]}}, "notes_on_the_results": {"notes": ["No lower state came from starting with parallel spins."]}, "run_times": {"relaxation_and_ground_state": ["The learned potential PET-MAD, first guess at the structure, which DFT may not use (9 atoms): 12 s on 4 vCPUs (AMD EPYC).", "r²SCAN single point, 5 runs (9 atoms): from 4 s (320 k-points, light settings) to 7 s (320 k-points, spin-polarised, light settings) on 4 vCPUs (AMD EPYC), summing to 28 s.", "r²SCAN relaxation, 2 runs (9 atoms): 5 s (320 k-points, 5 steps) and 13 s (648 k-points, 4 steps) on 16 vCPUs.", "r²SCAN single point with band energies (9 atoms, 320 k-points, bands at 150 k-points): 10 s on 16 vCPUs (Intel Xeon).", "Together these used 10 vCPU-minutes."]}}